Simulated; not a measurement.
{"formula": "AgCrZrS4", "space_group": "Cm", "property": "Bader charges", "method": {"name": "r²SCAN, with Bader's analysis of the density", "program": "our DFT code", "known_error": "In our tests on over 100 crystals, our DFT code's and VASP's mean charges of an element differed by 0.01 e in the median, and by about 0.3 e at most, in perchlorates, where our DFT code's match a calculation with all the electrons."}, "notes": ["Sites are numbered by element in the order of the structure's list, and are given only where an element's atoms differ by 0.05 e or more.", "A Bader charge is not an oxidation state: in a salt it's usually smaller, and in an alloy it also counts how the atoms share the space.", "Our own script averages the atoms' charges, and gives any maximum of the density on a bond between two like atoms of a non-metal or metalloid to those atoms.", "The remaining notes are on the crystal's structure and ground state.", "r²SCAN can choose the wrong magnetic order, or give one to a crystal that really has none."], "caution": "The crystal's structure or ground state is in some doubt; see the notes after the results.", "values": {"mean_charges_e": {"Ag": 0.54, "Cr": 1.4, "Zr": 2.18, "S": -1.03}, "charges_of_unlike_sites_e": {"S1": -1.06, "S2": -1.06, "S3": -1.01, "S4": -0.98}, "mean_basin_volumes_Å3": {"Ag": 18.7, "Cr": 9.9, "Zr": 12.1, "S": 25.4}}, "structure": {"cell": {"a": 14.326, "b": 3.622, "c": 6.151, "beta": 116.84}, "sites": [["Ag", "2a", 0, 0, 0], ["Cr", "2a", 0.2551, 0, 0.2887], ["Zr", "2a", 0.7476, 0, 0.7628], ["S", "2a", 0.1347, 0, 0.4777], ["S", "2a", 0.3605, 0, 0.0692], ["S", "2a", 0.6476, 0, 0.0212], ["S", "2a", 0.8624, 0, 0.5465]], "relaxed_in": "r²SCAN", "starting_structure": "a calculated one from the Materials Project"}, "ground_state": {"method": "r²SCAN", "program": "our DFT code", "energy_above_hull_meV_per_atom": 32, "magnetic_order": "antiferromagnetic"}, "notes_on_the_results": {"notes": ["The remaining notes are on the crystal's structure and ground state.", "Another structure of this formula, one from the Materials Project in space group Imma, lies 26 meV per atom below the crystal.", "Without a U, the gap in r²SCAN of a compound with moments on an open d shell can be several times too narrow."]}, "run_times": {"this_property": ["Our DFT code, r²SCAN single point with Bader charges (14 atoms, 180 k-points, spin-polarised): 27 s on 16 vCPUs (AMD EPYC)."]}}